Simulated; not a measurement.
{"formula": "La2MgNiO6", "space_group": "R-3", "property": "point defect", "of": {"defect": "La on Mg's site"}, "method": {"name": "DD-RSH-CAM supercell at one k-point, with the atoms held where r²SCAN left them after a search in PBEsol, and corrected for its size", "program": "VASP 6.6.1, with our DFT code for the band gap and the permittivities, and pydefect 0.10.1 for the correction"}, "notes": ["Charges from +1 to −1 were calculated, in a supercell of 80 atoms whose images lie 10.8 Å apart. There, at one mean-value k-point, away from Γ, VASP relaxed ten defect structures with PBEsol, and then, with r²SCAN, the best at each charge that the defect held. A relaxation stops, often at its first step in the second functional, once it is predicted to gain under 4 meV more in the first or 8 meV in the second, and that gain is counted. One that runs out of steps may have up to 50 meV left. The size correction (after Kumagai and Oba) uses a static permittivity of 22 to 27 by axis.", "Only the nearest neighbours are listed, so longer bonds may be left out. The host's Ni may turn high-spin beside a defect, which wasn't sought, so lower states may have been missed.", "The remaining notes are on the crystal's structure and ground state.", "The gap in r²SCAN is typically 20 to 30% too narrow, by our tests."], "caution": "Some of these results are doubtful; see the notes after them.", "values": {"host_band_gap_eV": 3.57, "stable_charges": null, "transition_levels": [{"charges": "+1/0", "above_valence_band_eV": null, "below_conduction_band_eV": null}]}, "structure": {"cell": {"a": 5.474, "c": 13.174}, "sites": [["La", "6c", 0, 0, 0.2508], ["Mg", "3a", 0, 0, 0], ["Ni", "3b", 0, 0, 0.5], ["O", "18f", 0.0152, 0.4572, 0.2475]], "relaxed_in": "r²SCAN", "starting_structure": "a calculated one from the Materials Project"}, "ground_state": {"method": "r²SCAN", "program": "our DFT code", "energy_above_hull_meV_per_atom": 0, "magnetic_order": "none"}, "notes_on_the_results": {"notes": ["VASP then ran DD-RSH-CAM on two of the defect's structures and on the perfect cell, with the atoms held. Those are the states that were stable in r²SCAN or might become so, with any other spin that lay lowest in PBEsol but that neither of the two could hold, and the hybrid hasn't tested any other charge. The valence-band top is the perfect cell's highest level, moved by r²SCAN's step from its k-point to the true top, and the gap of 3.6 eV is DD-RSH-CAM's by our DFT code. DD-RSH-CAM's share of exact exchange falls from 100% at short range to 16% at long range, which is the inverse of the crystal's electronic permittivity, and is half way between at 0.3 Å. Where a band edge is made of d levels whose shell isn't full, DD-RSH-CAM's gap can be far too wide: by 1 to 3 eV in the monoxides from MnO to NiO (Liu et al., 2020, J. Phys.: Condens. Matter 32, 015502). In our tests it is 0.7 eV too wide in TiO₂, whose shell is empty, and in LiCoO₂, whose cobalt has no moment, it is 6.5 eV where HSE06 gives 4.2.", "As the Fermi level rises through the gap, the defect's charge seems to go from +1 to 0. (+1/0) isn't settled, and came out 0.53 eV above the valence-band top and 3.04 eV below the conduction-band bottom. No negative state was found to be stable in the gap (but no starting structure put a second electron into the first one's distortion).", "Counting from the valence-band top, the study from r²SCAN's energies, in HSE06's gap of 2.7 eV, has (+1/0) at 2.28 eV. That puts (+1/0) 0.40 eV below HSE06's conduction-band bottom. That study's energy at a charge of 0 isn't plain r²SCAN's, whose self-interaction tends to spread a carrier. The trapped electron's energy is taken from its orbital, as calculated in the same structure without that carrier. Not all of that study's levels are settled.", "At a charge of +1, it has 6 O at 2.21 Å, where Mg had 6 O at 2.02 Å. At a charge of 0, with one unpaired electron and 52% of the atoms' spin on eight Ni, it has 6 O at 2.21 Å, where Mg had 6 O at 2.02 Å.", "At a charge of 0, DD-RSH-CAM leaves a force of 0.9 eV/Å, net of any in the perfect cell, on an atom, so that state might gain up to some tenths of an eV by relaxing. With self-interaction taken out, the study in r²SCAN traps an electron 0.40 eV from the conduction-band bottom, at a charge of 0. Methods can differ by half an eV or more on such a carrier, even on one structure.", "Where La has a partly filled d or f shell, its levels are less sure, since its structures and spins come from semilocal functionals, and a hybrid too can misplace such a shell. At a charge of 0 the host's own atoms have taken moments in the hybrid, which the runs without spin lack. That can make it far too stable, so these levels and energies can't be trusted. At a charge of −1 the extra electrons spread widely from each of the search's usual starting structures that settled in PBEsol, whose conduction band lies too low. So four distorted starting structures were relaxed again at a k-point where that band lies 0.14 eV higher. None gave a settled structure with those electrons localised in the gap. A DX centre isn't ruled out."], "on_the_method": {"known_error": "This sort of defect wasn't checked systematically, but donors' levels deeper than 0.1 eV were 0.4 eV from measured ones on average, and anion vacancies' 0.2 eV."}}, "run_times": {"this_property": ["Our DFT code, r²SCAN DFPT permittivity and Born charges with their ground state (10 atoms, 5×5×5 k-mesh, further k-points of its own for the field's response): 18 s on 16 vCPUs (Intel Xeon).", "Our DFT code, RPA@r²SCAN dielectric matrix at one q-point with its ground state (10 atoms, 4 k-points, 1,023 empty bands, 150 eV screening cutoff): 9 s on 16 vCPUs (Intel Xeon).", "Our DFT code, DD-RSH-CAM single point (10 atoms, 98 k-points): 41 s on 16 vCPUs (Intel Xeon).", "Our DFT code, DD-RSH-CAM's screened stand-in single point with band energies (10 atoms, 98 k-points, bands at 1 k-point): 59 s on 16 vCPUs (Intel Xeon).", "Our DFT code, r²SCAN single point (10 atoms, 98 k-points): 15 s on 4 vCPUs (Intel Xeon).", "Our DFT code, HSE06 single point with band energies (10 atoms, 98 k-points, bands at 1 k-point): 42 s on 16 vCPUs (Intel Xeon).", "Our DFT code, r²SCAN single point with band energies (10 atoms, 162 k-points, bands at 4 k-points): 8 s on 4 vCPUs (Intel Xeon).", "Our DFT code, r²SCAN DFPT Γ-point phonons, permittivity and Born charges with their ground state (10 atoms, 5×5×5 k-mesh, further k-points of its own for the field's response): 14 s on 16 vCPUs (AMD EPYC).", "pydefect, finite-size charge corrections, 13 runs: 2 to 3 s each on 4 vCPUs, summing to 29 s.", "Its runs, timed or not, include those on the perfect crystal, and the semilocal search for the defect's structures."]}}